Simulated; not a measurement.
{"formula": "Hg2TeS", "space_group": "P-4m2", "property": "orbital make-up of the electronic states", "method": {"name": "r²SCAN+rVV10, with Löwdin's projections of the states", "program": "our DFT code", "known_error": "In our tests on 61 crystals, our DFT code and VASP agreed within 0.05 eV on a centre and 1 point on a share nine times in ten, but another choice of orbitals often changes a share by 10 to 60% of itself, and typically moves a centre by 0.1 eV, or by 0.3 for an early metal's d and 0.7 for a metal's p."}, "notes": ["Our DFT code projects the states on free atoms' orbitals, made orthogonal by Löwdin's method, and our own script averages over energy, so counts and shares are approximate.", "A shell's centre is the mean energy of the middle 80% of its filled states, over all its element's atoms, and its marks are the means around their 10% and 90% points. Its count includes its share of the bonds, so a formally empty shell has one too.", "Energies are from the Fermi level, and states are counted down to −17 eV. A shell may have gaps between its marks, so its centre is a mean and needn't be a level. Weight in a distant band can pull a mark far out, and the centre too.", "Densities of states are of both spins, and are converged to about 5%, except beside narrow peaks and in dips. Those at the Fermi level are averaged over about 0.1 eV, so beside a steep edge they take in its tail.", "The rest of the states lies in shells that aren't named, such as most elements' outer s, or in no orbital, as between the atoms. Most metals' empty p shells aren't projected on, so their neighbours' counts and shares take in part of that weight.", "These states are calculated without spin–orbit coupling, which would split Hg 5d and Te 5p."], "caution": "The crystal's structure or ground state is in some doubt; see the notes after the results.", "values": {"filled_shells": {"Hg 5d": {"electrons_per_atom": 10.0, "centre_eV": -6.92, "lower_mark_eV": -7.3, "upper_mark_eV": -5.7}, "Te 5s": {"electrons_per_atom": 1.9, "centre_eV": -11.25, "lower_mark_eV": -11.7, "upper_mark_eV": -6.5}, "Te 5p": {"electrons_per_atom": 4.8, "centre_eV": -2.37, "lower_mark_eV": -6.3, "upper_mark_eV": -0.6}, "S 3p": {"electrons_per_atom": 5.0, "centre_eV": -3.05, "lower_mark_eV": -6.8, "upper_mark_eV": -1.2}}, "states_at_the_fermi_level_per_eV_per_atom": 0.008, "mean_states_per_eV_per_atom_in_ranges_from_the_fermi_level": {"−1.5 to 0 eV": 0.48, "−0.3 to 0 eV": 0.12, "0 to 0.3 eV": 0.003, "0 to 1.5 eV": 0.079}, "shares_at_the_fermi_level_percent": {"Te 5p": 62, "S 3p": 26, "Hg 5d": 11, "the rest": 2}, "states_at_the_fermi_level_per_eV_per_atom_of_its_element": {"Hg 5d": 0.002, "Te 5s": 0.0, "Te 5p": 0.019, "S 3p": 0.008}}, "structure": {"cell": {"a": 4.406, "c": 6.179}, "sites": [["Hg", "2g", 0, 0.5, 0.278], ["Te", "1a", 0, 0, 0], ["S", "1c", 0.5, 0.5, 0.5]], "relaxed_in": "r²SCAN+rVV10", "starting_structure": "a calculated one from the Open Quantum Materials Database"}, "ground_state": {"method": "r²SCAN+rVV10", "program": "our DFT code", "energy_above_hull_meV_per_atom": 53, "magnetic_order": "none"}, "notes_on_the_results": {"notes": ["Within 1.5 eV of the Fermi level the density of states, per eV and atom and averaged over about 0.1 eV, is highest (0.68) at −1.15 eV. Within 1.5 eV of the Fermi level it is lowest (0.003) at +0.15 eV.", "The remaining notes are on the crystal's structure and ground state.", "Another structure of this formula, one from Alexandria in space group I-42d, lies 18 meV per atom below the crystal.", "The ground state's bands, in r²SCAN+rVV10, touch or overlap only slightly, and that functional can close a real gap."]}, "run_times": {"this_property": ["Our DFT code, r²SCAN+rVV10 single point with density of states (4 atoms, 384 k-points, 2,475-point k-mesh for the density of states): 37 s on 4 vCPUs (AMD EPYC)."]}}